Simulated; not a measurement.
{"formula": "AgAl3As2Se2", "space_group": "P-4m2", "property": "quasiparticle band gap", "method": {"name": "G₀W₀ from r²SCAN, without phonons or spin–orbit coupling, but for the values that name the coupling", "program": "dft", "known_error": "In our tests on 16 compounds of silver, whose filled d levels lie near the valence top, G₀W₀ from r²SCAN was 0.2 eV narrower than the measured gap on average."}, "notes": ["For the gap with spin–orbit coupling, each band edge is moved as the coupling moves it in r²SCAN.", "The DFT code gives the quasiparticle levels, and our own scripts extrapolate them in plane waves and k-points and interpolate them onto a denser mesh of k-points.", "Coordinates of k are in the reciprocal axes of the conventional cell."], "caution": "Some of these results are doubtful; see the notes after them.", "structure": {"cell": {"a": 3.989, "c": 11.963}, "sites": [["Ag", "1a", 0, 0, 0], ["Al", "1d", 0, 0, 0.5], ["Al", "2f", 0.5, 0.5, 0.2622], ["As", "2g", 0, 0.5, 0.3806], ["Se", "2g", 0, 0.5, 0.8536]], "relaxed_in": "r²SCAN", "starting_structure": "a calculated one, made by putting other elements into a structure from the Materials Project or the Crystallography Open Database and relaxing it with the learned potential PET-OMat"}, "values": {"band_gap_eV": 2.42, "gap_type": "direct, or nearly so", "valence_top_at": "Γ", "conduction_bottom_at": "Γ", "least_direct_gap_eV": 2.42, "numerical_error_eV": 0.07, "quasiparticle_weight_at_valence_top": 0.78, "quasiparticle_weight_at_conduction_bottom": 0.8, "gap_between_the_same_states_in_r²SCAN_eV": 1.66, "gap_between_the_same_states_with_bare_exchange_eV": 7.9, "band_gap_with_spin_orbit_eV": 2.37, "least_direct_gap_with_spin_orbit_eV": 2.37}, "ground_state": {"method": "r²SCAN", "program": "dft", "energy_above_hull_meV_per_atom": 18, "band_gap_eV": 1.66, "magnetic_order": "none"}, "notes_on_the_results": {"notes": ["Other k-points, in another valley or along a flat band, lie so near an edge in energy that whether the gap is direct is too close to tell. Taken at face value, the valence band is 0.03 eV lower at a point near k = (0.17, 0, 0) than at Γ.", "On 36 k-points, with the screening and the empty bands cut off at 100 eV, G₀W₀'s gap is an unconverged 2.27 eV. Extrapolating the mesh, from 16 and 36 points, changes that by +0.06 eV. Extrapolating the basis, by runs with harder PAW files and cutoffs of up to 260 eV on a coarser mesh, and by a remainder that is fitted to higher cutoffs in small cells, changes it by +0.09 eV. The numerical error is about ±0.07 eV, mostly from the basis."]}, "run_times": {"this_property": ["G₀W₀@r²SCAN quasiparticle energies with their ground state, 2 runs (8 atoms, 477 bands, 100 eV screening cutoff): 31 s (16 k-points) and 1.8 min (36 k-points) on 4 vCPUs (Intel Xeon).", "G₀W₀@r²SCAN quasiparticle energies with their ground state, 4 runs (8 atoms, 4 k-points): from 8 s (477 bands, 100 eV screening cutoff) to 74 s (973 bands, 165 eV screening cutoff) on 4 vCPUs, summing to 2.6 min.", "r²SCAN single point with band energies (8 atoms, 50 k-points, bands at 9 k-points): 8 s on 4 vCPUs (Intel Xeon 6975P-C).", "r²SCAN+SOC single point with band energies (8 atoms, 50 k-points, with a search for the band edges over many further k-points): 58 s on 4 vCPUs (Intel Xeon Platinum 8259CL).", "Together these used 24 vCPU-minutes."]}}